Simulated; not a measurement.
{"formula": "Sc2InGe2", "space_group": "P4/mbm", "property": "relaxed structure and formation energy", "method": {"name": "r²SCAN", "program": "dft", "known_error": "On alloys and other crystals with few anions or none in our tests, it missed measured formation enthalpies by 0.05 eV per atom and volumes by 1.5% on average. Its competing phases and elements may have used any of our builds. Put on one zero, their energies agreed within 0.13 meV per atom in nine of ten, but about one magnetic run in fifty ended in another state."}, "notes": ["A learned potential took the relaxation's first steps, and DFT finished it. No distortion of lower symmetry was looked for, except any that an order of spins or orbitals brings, so the crystal may be unstable against one.", "The hull is built from a list of measured and predicted phases of these elements, in the same method. Most of those were relaxed by a learned potential and then loosely by DFT, which in a few left the potential's cell as it was.", "In our tests the cohesive energies of 22 transition metals missed by 0.4 eV per atom on average, and a compound carries its elements' errors in proportion.", "The states at the Fermi level are averaged over about 0.1 eV.", "The formation energy is relative to hcp Sc (ferromagnetic in r²SCAN, unlike the real metal; the moments lower that metal by about 40 meV per Sc atom), tetragonal In and diamond Ge.", "Our list of phases has no other structure of this formula, so none was compared."], "structure": {"cell": {"a": 7.075, "c": 3.946}, "sites": [["Sc", "4g", 0.1764, 0.6764, 0], ["In", "2b", 0, 0, 0.5], ["Ge", "4h", 0.3759, 0.8759, 0.5]], "relaxed_in": "r²SCAN", "before_relaxation": {"source": "a calculated one from the Alexandria database", "space_group": "P4/mbm", "cell": {"a": 7.142, "c": 3.939}, "sites": [["Sc", "4g", 0.1754, 0.6754, 0], ["In", "2b", 0, 0, 0.5], ["Ge", "4h", 0.375, 0.875, 0.5]]}}, "values": {"formation_energy_eV_per_atom": -0.646, "energy_above_hull_meV_per_atom": 70, "cohesive_energy_eV_per_atom": 4.29, "band_gap_eV": 0.0, "states_at_fermi_level_per_eV_per_atom": 0.53, "unenhanced_sommerfeld_coefficient_mJ_per_K2_per_mol_of_atoms": 1.26, "density_g_per_cm3": 5.88, "volume_Å3_per_atom": 19.75, "magnetic_order": "none", "dimensions_of_bonding": 3, "is_polar": false, "nearest_neighbours_Å": {"Ge–Ge": 2.48, "In–Ge": 2.8, "Sc–Ge": 2.81}, "neighbours": {"Sc": "6 Ge (2 at 2.81 and 4 at 2.92 Å), 4 In at 3.27 Å and 5 Sc (1 at 3.53 and 4 at 3.69 Å)", "In": "4 Ge at 2.80 Å and 8 Sc at 3.27 Å [distorted cuboctahedron]", "Ge": "1 Ge at 2.48 Å, 2 In at 2.80 Å and 6 Sc (2 at 2.81 and 4 at 2.92 Å)"}, "shortest_distances_of_other_pairs_Å": {"In–In": 3.95}, "lowest_mixture_of_other_formulas": [{"formula": "ScGe", "space_group": "Cmcm", "share_of_atoms": 0.8, "formation_energy_eV_per_atom": -0.895, "structure_is_from": "the Materials Project"}, {"formula": "In", "share_of_atoms": 0.2}], "energy_above_that_mixture_meV_per_atom": 70}, "notes_on_the_results": {"notes": ["No lower state came from starting with parallel or opposed spins."]}, "run_times": {"relaxation_and_ground_state": ["The learned potential PET-MAD, first guess at the structure, which DFT may not use (10 atoms): 20 s on 4 vCPUs (AMD EPYC).", "r²SCAN single point, 9 runs (10 atoms): from 6 s (160 k-points, light settings) to 33 s (448 k-points) on 4 vCPUs (Intel Xeon), summing to 2.6 min.", "r²SCAN single point, 3 runs (20 atoms, 96 k-points, spin-polarised, light settings): 5 to 7 s each on 16 vCPUs (AMD EPYC), summing to 17 s.", "r²SCAN relaxation (10 atoms, 192 k-points, 4 steps): 24 s on 4 vCPUs (Intel Xeon).", "r²SCAN single point with band energies (10 atoms, 216 k-points, bands at 138 k-points): 14 s on 16 vCPUs (Intel Xeon).", "Together these used 22 vCPU-minutes."]}}